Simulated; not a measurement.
{"formula": "La2ScZrAs4", "space_group": "P2/m", "property": "Bader charges", "method": {"name": "r²SCAN, with Bader's analysis of the density", "program": "our DFT code", "known_error": "In our tests on over 100 crystals, our DFT code's and VASP's mean charges of an element differed by 0.01 e in the median, and by about 0.3 e at most, in perchlorates, where our DFT code's match a calculation with all the electrons."}, "notes": ["A Bader charge is not an oxidation state: in a salt it's usually smaller, and in an alloy it also counts how the atoms share the space.", "Our own script averages the atoms' charges, and gives any maximum of the density on a bond between two like atoms of a non-metal or metalloid to those atoms.", "Electrons between the atoms, as in an electride, count as an atom's unless the density has a maximum there."], "values": {"mean_charges_e": {"La": 1.59, "Sc": 1.68, "Zr": 1.78, "As": -1.66}, "mean_basin_volumes_Å3": {"La": 22.2, "Sc": 11.7, "Zr": 15.2, "As": 31.3}}, "structure": {"cell": {"a": 7.096, "b": 4.098, "c": 7.16, "beta": 109.26}, "sites": [["La", "1a", 0, 0, 0], ["La", "1e", 0.5, 0.5, 0], ["Sc", "1f", 0, 0.5, 0.5], ["Zr", "1g", 0.5, 0, 0.5], ["As", "2m", 0.2412, 0, 0.7199], ["As", "2n", 0.2607, 0.5, 0.2798]], "relaxed_in": "r²SCAN", "starting_structure": "a calculated one from the Alexandria database"}, "ground_state": {"method": "r²SCAN", "program": "our DFT code", "energy_above_hull_meV_per_atom": 34, "magnetic_order": "none"}, "run_times": {"this_property": ["Our DFT code, r²SCAN single point with Bader charges (8 atoms, 420 k-points): 17 s on 16 vCPUs (AMD EPYC)."]}}